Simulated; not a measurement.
{"formula": "CsAgGa2I8", "space_group": "P-3", "property": "relaxed structure and formation energy", "method": {"name": "r²SCAN+rVV10", "program": "our DFT code"}, "notes": ["A learned potential took the relaxation's first steps, and DFT finished it. No distortion of lower symmetry was looked for, except any that an order of spins or orbitals brings, so the crystal may be unstable against one.", "The values with spin–orbit coupling rest on a further run, with no atom moved. All the others leave it out. In our tests on six compounds, our DFT code and VASP differed by 0.01 eV per atom on average in the coupling's effect on the formation energy.", "The hull is built from a list of measured and predicted phases of these elements, in the same method. Most of those were relaxed by a learned potential and then loosely by DFT, which in a few left the potential's cell as it was.", "In our tests the cohesive energies of 22 transition metals missed by 0.4 eV per atom on average, and a compound carries its elements' errors in proportion.", "A label such as I1 counts that element's sites, in the structure's order.", "The formation energy is relative to bcc Cs, fcc Ag, α-Ga and solid I₂.", "Our list of phases has no other structure of this formula, so none was compared.", "r²SCAN+rVV10 puts Cu's and Ag's filled d levels too high, so such a compound's gap is typically 1 to 2 eV too narrow, and can close.", "With spin–orbit coupling a gap in r²SCAN+rVV10 is usually too narrow, so it needn't be nearer the real one than the gap without."], "structure": {"cell": {"a": 7.258, "c": 10.356}, "sites": [["Cs", "1a", 0, 0, 0], ["Ag", "1b", 0, 0, 0.5], ["Ga", "2d", "1/3", "2/3", 0.2504], ["I", "2d", "1/3", "2/3", 0.0037], ["I", "6g", -0.006, 0.332, 0.3271]], "relaxed_in": "r²SCAN+rVV10", "before_relaxation": {"source": "a calculated one from the Alexandria database", "space_group": "P-3", "cell": {"a": 7.508, "c": 10.802}, "sites": [["Cs", "1a", 0, 0, 0], ["Ag", "1b", 0, 0, 0.5], ["Ga", "2d", "1/3", "2/3", 0.2546], ["I", "2d", "1/3", "2/3", 0.0153], ["I", "6g", 0.0082, 0.3309, 0.328]]}}, "values": {"formation_energy_eV_per_atom": -0.758, "energy_above_hull_meV_per_atom": 2, "cohesive_energy_eV_per_atom": 2.56, "band_gap_eV": 2.32, "gap_is_direct": false, "least_direct_gap_eV": 2.39, "density_g_per_cm3": 4.91, "volume_Å3_per_atom": 39.37, "magnetic_order": "none", "formation_energy_with_spin_orbit_eV_per_atom": -0.746, "band_gap_with_spin_orbit_eV": 2.18, "least_direct_gap_with_spin_orbit_eV": 2.18, "dimensions_of_bonding": 3, "is_polar": false, "nearest_neighbours_Å": {"Ga–I": 2.55, "Ag–I": 3.02, "Cs–I": 4.17}, "neighbours": {"Cs": "12 I (6 at 4.17 and 6 at 4.19 Å) [CsI₁₂ cuboctahedron]", "Ag": "6 I at 3.02 Å [AgI₆ octahedron]", "Ga": "4 I (1 at 2.55 and 3 at 2.57 Å) [GaI₄ tetrahedron]", "I1": "1 Ga at 2.55 Å and 3 Cs at 4.19 Å", "I2": "1 Ga at 2.57 Å, 1 Ag at 3.02 Å (Ga–I–Ag 123°) and 1 Cs at 4.17 Å"}, "lowest_mixture_of_other_formulas": [{"formula": "AgGaI4", "space_group": "I-4", "share_of_atoms": 0.5, "formation_energy_eV_per_atom": -0.478, "structure_is_by_analogy": true}, {"formula": "CsGaI4", "space_group": "P2_1/c", "share_of_atoms": 0.5, "formation_energy_eV_per_atom": -1.044, "structure_is_by_analogy": true}], "energy_above_that_mixture_meV_per_atom": 2}, "notes_on_the_results": {"notes": ["Through its 6 I, Ag shares corners with 6 Ga. Through its 4 I, Ga shares corners with 3 Ag. That count leaves out Cs.", "No moments survive from a start with parallel spins.", "The band gap is indirect, from M to Γ. The least direct gap lies at Γ."], "on_the_method": {"known_error": "On compounds with a large volume per atom in our tests, it missed measured formation enthalpies by 0.06 eV per atom and volumes by 1.7% on average. Its competing phases and elements may have used any of our builds. Put on one zero, their energies agreed within 0.13 meV per atom in nine of ten, but about one magnetic run in fifty ended in another state."}}, "run_times": {"relaxation_and_ground_state": ["The learned potential PET-MAD, first guess at the structure, which DFT may not use (12 atoms): 17 s on 4 vCPUs (Intel Xeon).", "Our DFT code, r²SCAN+rVV10 single point, 2 runs (12 atoms): 12 s (18 k-points) and 27 s (24 k-points, spin-polarised) on 4 vCPUs (Intel Xeon).", "Our DFT code, r²SCAN+rVV10 relaxation, 2 runs (12 atoms): 7 s (81 k-points, 2 steps) and 19 s (24 k-points, 7 steps) on 16 vCPUs.", "Our DFT code, r²SCAN+rVV10 single point with band energies, 2 runs (12 atoms, 24 k-points): 14 s (bands at 49 k-points) and 14 s (bands at 35 k-points) on 16 vCPUs (Intel Xeon).", "Our DFT code, r²SCAN+rVV10+SOC single point with band energies, 2 runs (12 atoms, 18 k-points): 24 s (bands at 7 k-points) and 25 s (with a search for the band edges over many further k-points) on 16 vCPUs (Intel Xeon).", "Together these used 31 vCPU-minutes."]}}